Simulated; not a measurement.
{"fragment": "Ru(cyclo[CH2CHCHCHCHCH])", "formula": "RuC6H7", "face": "RuAl(100)", "about": "Part of a network of reactions for the thermal atomic layer deposition of RuAl on itself. The slab was cut from the crystal at rev-vdW-DF2's lattice (a = 2.993 Å), and is 8.8 Å thick, with its lowest 57% of atoms held and Al outermost. In rev-vdW-DF2 it had the lowest surface energy of 8 endings of 5 low-index faces that aren't polar, each in its smallest cell, at chemical potentials midway between those of the film's equilibria with its two neighbouring solids. In rev-vdW-DF2's tests of this slab with Cl, CO and an adatom, a finer k-mesh than the energies' moved an energy of adsorption by up to 0.02 eV (0.9%), a wider cell (where the site was the same) by 0.02 eV (0.9%), and more held layers by 0.02 eV (1.2%), where the percentages are of those energies' mean size.", "method": "Plane-wave PAW DFT. rev-vdW-DF2 made the structures and vibrations, from starts that learned potentials proposed, and r²SCAN+rVV10, optB88-vdW and RPBE are single points on those structures. optB88-vdW is close kin to rev-vdW-DF2, so their agreement shows little, and RPBE has no dispersion, so it binds large fragments too weakly. A star marks what is adsorbed. Each fragment is alone in its cell on a clean face, where a film that grows is crowded and rough. Energies are electronic, with no zero-point energy unless they say so. The slab is Al48Ru36, with its lowest 48 atoms held, in a cell of 1.07 nm² by 27.5 Å, with a dipole correction. Its k-mesh is 2×2 shifted for structures and 3×3 for energies, which are extrapolated from a Gaussian smearing of 0.2 eV. Each energy had a search for lower electronic states. rev-vdW-DF2's also tested for a magnet, and the other methods have spin only where it found one. Free molecules and solids were relaxed in rev-vdW-DF2 too, in cells and meshes of their own, and each method has one cutoff for them and the slab. Atoms count as bonded within 1.22 times the sum of their covalent radii plus 0.1 Å, and hollows of different stacking aren't told apart. Wavenumbers are with the slab held still, so by the reduced mass the stretch of a bond to one of its atoms is too low, by up to about half where that atom is much the lighter.", "search": "The learned potential PET-MAD relaxed 64 starts, which were made by docking it at random sites. It then tried 32 changes to the lowest. Another learned potential relaxed 96 more starts. DFT relaxed 3 of the proposed structures.", "known_errors": ["Against 9 binding energies of H, O and small molecules on Ru, Rh and Ir, derived from measurements, the mean absolute error was 0.33 eV (29% of the mean size) in rev-vdW-DF2, 0.49 (43%) in r²SCAN+rVV10, 0.33 (29%) in optB88-vdW and 0.29 (25%) in RPBE. In rev-vdW-DF2, all of them were too strong. RPBE's error is mostly that of NH₃ and two alkanes, which it binds too weakly or not at all. In rev-vdW-DF2, 7 differences between them of over 0.2 eV (0.61 on average) were 25% off, and 100% had the right sign. So rev-vdW-DF2 missed our pass mark (0.2 eV and 25%, with differences under 50% off and 85% right in sign). Trends between faces are barely tested. No measured case had a halogen, a precursor or a large ligand, or was on Mo or a compound.", "In all 26 whole reactions that were checked against tabulated enthalpies (of metal halides, carbonyls and RuO₄), all four methods put the way from the gaseous precursor to the film too far uphill, by a mean 1.6 to 1.9 eV a molecule (47% to 57% of the mean size). Their spread doesn't show this error, and how it's shared among the steps is unknown.", "A random 75 early fragments were searched again, about three times as hard and from another seed. In rev-vdW-DF2 that found a state over 0.1 eV lower (3% of a mean formation energy) in 6 of them, by at most 0.8 eV. The larger ones among them had had about 50 to 65 starts on PET-MAD, where later ones have 112."], "formation_energy_eV": {"reaction": "Ru(solid) + 6 CH4(g) → Ru(cyclo[CH2CHCHCHCHCH])* + 8.5 H2(g)", "rev-vdW-DF2": 5.86, "r²SCAN+rVV10": 6.81, "optB88-vdW": 5.77, "RPBE": 7.19, "range": "1.42 eV, 22% of their mean size (1.04 eV without RPBE)", "signs": "agree"}, "in_rev-vdW-DF2": {"bonded": "Ru to 4 Al and 1 Ru", "bonds_to_the_slab_Å": {"Ru1–Al(s)": [2.5, 2.5, 2.53, 2.54], "Ru1–Ru(s)": [2.96]}, "own_bonds_Å": {"Ru1–C2": 2.21, "Ru1–C4": 2.22, "C2–C4": 1.43, "Ru1–C6": 2.31, "C4–C6": 1.42, "C6–C8": 1.51, "Ru1–C11": 2.31, "C8–C11": 1.52, "Ru1–C13": 2.22, "C2–C13": 1.43, "C11–C13": 1.42}, "bader_charge_e": -1.81, "bader_charges_e": {"Ru1": -1.4, "C2": -0.1, "C4": -0.09, "C6": -0.14, "C8": 0.08, "C11": -0.14, "C13": -0.09}, "work_function_eV": {"clean": 3.36, "with_it": 3.5}, "d_band_centre_of_the_bonded_atoms_when_clean_eV": -1.24, "largest_move_of_a_slab_atom_Å": 0.15, "wavenumbers_cm-1": "46 55 59 112 130 144 257 264 307 352 437 535 550 568 745 802 813 863 871 894 918 942 979 1017 1062 1112 1118 1158 1280 1300 1373 1405 1419 1420 1465 2813 2925 3009 3015 3073 3075 3111", "structure_Å": "Ru1 0.00 0.00 1.58; C2 0.38 0.51 3.70; H3 0.97 1.35 4.04; C4 0.99 -0.75 3.41; H5 2.08 -0.84 3.47; C6 0.20 -1.84 2.96; H7 0.71 -2.79 2.78; C8 -1.27 -1.86 3.32; H9 -1.80 -2.60 2.69; H10 -1.46 -2.15 4.38; C11 -1.77 -0.47 2.99; H12 -2.84 -0.32 2.82; C13 -1.02 0.65 3.44; H14 -1.48 1.64 3.52; Ru(s) -0.03 -0.04 -1.38; Al(s) 2.02 0.33 0.13; Al(s) -2.03 -0.43 0.12; Al(s) 0.37 -2.03 0.12; Al(s) -0.48 1.99 0.13"}, "run_times": ["a search for a fragment's poses with the learned potential PET-MAD (98 atoms): 195 s on 16 vCPUs (AMD EPYC).", "relaxations with a learned potential, and not DFT (98 atoms): 9 s on one shared H100.", "rev-vdW-DF2 relaxation of a slab, 4 runs (84 to 98 atoms): 28 to 406 s each on 16 vCPUs (AMD EPYC).", "rev-vdW-DF2 single point on a slab, with a search for lower electronic states, 3 runs (84 to 98 atoms): 16 to 364 s each on 16 vCPUs (AMD EPYC).", "r²SCAN+rVV10 single point on a slab, with a search for lower electronic states, 2 runs (84 to 98 atoms): 105 to 174 s each on 16 vCPUs (AMD EPYC).", "optB88-vdW single point on a slab, with a search for lower electronic states, 2 runs (84 to 98 atoms): 30 to 69 s each on 16 vCPUs (AMD EPYC).", "RPBE single point on a slab, with a search for lower electronic states, 2 runs (84 to 98 atoms): 25 to 60 s each on 16 vCPUs (AMD EPYC).", "rev-vdW-DF2 force constants of an adsorbate by finite differences in the DFT code, 3 runs (98 atoms): 467 to 602 s each on 16 vCPUs (AMD EPYC)."]}